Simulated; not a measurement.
{"formula": "Y3ZrCo8", "space_group": "R3m", "property": "electric field gradients and quadrupole couplings", "method": {"name": "r²SCAN", "program": "dft", "known_error": "In our tests on 74 crystals, none a known magnet or with a U, 83 quadrupole couplings lay typically 10% from the measured ones, but small ones can be far off, and in four salts with nearly degenerate d orbitals Fe's Mössbauer splittings were mostly 1.6 to 3 times too large."}, "notes": ["The gradients are for atoms at rest. Vzz is the tensor's principal value of largest size. A coupling is the size of eQVzz/h, for the isotope's tabulated quadrupole moment Q (Stone, IAEA, INDC(NDS)-0833, 2021). A site's number counts its element's sites in the structure's order.", "The gradients are those of the magnetic state, whose order, uneven filling of the orbitals or slight distortion can give a site a gradient or an asymmetry that the structure's symmetry forbids. Where it makes a site's atoms differ, the largest is given. An NQR line leaves out the hyperfine field of that order, which would split it.", "The remaining notes are on the crystal's structure and ground state.", "r²SCAN puts the magnetic metals Cr, Fe and Co too low in energy beside many of their compounds, so one that has been made can seem unstable, most of all where that element is among its competing phases.", "r²SCAN can give a metal moments that are too large, or that the real one lacks, and can choose the wrong order."], "caution": "Some of these results are doubtful; see the notes after them.", "structure": {"cell": {"a": 5.032, "c": 24.563}, "sites": [["Y", "3a", 0, 0, 0], ["Y", "3a", 0, 0, 0.1255], ["Y", "3a", 0, 0, 0.4998], ["Zr", "3a", 0, 0, 0.6245], ["Co", "3a", 0, 0, 0.3121], ["Co", "3a", 0, 0, 0.8121], ["Co", "9b", 0.1654, 0.8346, 0.8977], ["Co", "9b", 0.1683, 0.8317, 0.3937]], "relaxed_in": "r²SCAN", "starting_structure": "a calculated one from the Alexandria database"}, "values": {"sites": {"Y1": {"Vzz_1e21_V_per_m2": 2.25, "asymmetry": 0.0}, "Y2": {"Vzz_1e21_V_per_m2": -0.23, "asymmetry": 0.0}, "Y3": {"Vzz_1e21_V_per_m2": -1.94, "asymmetry": 0.0}, "Zr": {"Vzz_1e21_V_per_m2": 0.22, "asymmetry": 0.0, "isotope": "91Zr", "quadrupole_coupling_size_MHz": 0.928, "highest_NQR_line_MHz": 0.278}, "Co1": {"Vzz_1e21_V_per_m2": -3.92, "asymmetry": 0.0, "Vzz_axis": "along c", "isotope": "59Co", "quadrupole_coupling_size_MHz": 39.8, "highest_NQR_line_MHz": 8.53}, "Co2": {"Vzz_1e21_V_per_m2": -3.8, "asymmetry": 0.0, "Vzz_axis": "along c", "isotope": "59Co", "quadrupole_coupling_size_MHz": 38.6, "highest_NQR_line_MHz": 8.27}, "Co3": {"Vzz_1e21_V_per_m2": -3.96, "asymmetry": 0.01, "Vzz_axis": "at 34° to its shortest bond (to Co)", "isotope": "59Co", "quadrupole_coupling_size_MHz": 40.2, "highest_NQR_line_MHz": 8.62}, "Co4": {"Vzz_1e21_V_per_m2": -4.1, "asymmetry": 0.04, "Vzz_axis": "at 35° to its shortest bond (to Co)", "isotope": "59Co", "quadrupole_coupling_size_MHz": 41.6, "highest_NQR_line_MHz": 8.91}}}, "ground_state": {"method": "r²SCAN", "program": "dft", "energy_above_hull_meV_per_atom": 65, "magnetic_order": "ferrimagnetic"}, "notes_on_the_results": {"notes": ["By Löwdin's projections, Co1's d orbitals hold 7.80 electrons, and dxy + dx²−y² − (dxz + dyz)/2 − dz² is +0.03, with z along the axis of Vzz; Co3's d orbitals hold 7.82 electrons, and dxy + dx²−y² − (dxz + dyz)/2 − dz² is +0.04, with z along the axis of Vzz; Co4's d orbitals hold 7.82 electrons, and dxy + dx²−y² − (dxz + dyz)/2 − dz² is +0.06, with z along the axis of Vzz. These counts move charge from anions to cations, so they compare only between sites with like neighbours, and to about 0.03 electron. A positive imbalance makes Vzz more positive, but uneven p orbitals, which aren't counted, often outweigh it.", "At Y1, Y2, Y3 and Zr, a coarser mesh of k-points may change the gradient by up to a quarter, or by 0.04 × 10²¹ V/m² where it is small."]}, "run_times": {"this_property": ["r²SCAN single point with electric field gradients, 2 runs (12 atoms, spin-polarised): 59 s (500 k-points) and 2.2 min (1,323 k-points) on 16 vCPUs (AMD EPYC).", "r²SCAN single point (12 atoms, 500 k-points, spin-polarised): 72 s on 16 vCPUs (AMD EPYC).", "Together these used 70 vCPU-minutes."]}}